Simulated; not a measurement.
{"series": "Guests making the same hops into vacancies of amorphous W₅₀Si₂₀N₃₀, in which only the guest changes", "guest": "Ti", "host": "amorphous W₅₀Si₂₀N₃₀", "what": "One Ti atom on a site of W, hopping into a vacancy of that site's element beside it. A real glass needn't diffuse by vacancies, which can close up, above all when it's warm.", "method": "Plane-wave PAW DFT in our DFT code, in neutral cells at the host's own lattice, with a Gaussian smearing of 0.1 eV and no vibrational terms. r²SCAN relaxed the atoms to about 0.025 eV/Å, and ran climbing-image elastic bands to 0.06, at the one k-point (¼, ¼, ¼) and without the program's default test that a top has only one unstable direction. Its energies are single points with a search for lower electronic states, on a shifted 2×2×2 mesh, with a smooth cutoff centred on 510 eV, and are extrapolated to no smearing. PBEsol and RPBE have the same structures, scaled to the host's volume in that functional, with no relaxation or search of their own, so a very low barrier can come out negative. They start from r²SCAN's state, or for a foreign guest from V to Ni afresh, with a moment on it.", "search": "The learned potential PET-MAD-S 1.6 tried 24 random vacancies, each with up to three of its nearest like atoms. 24 stayed open at both ends of a hop with a barrier, and each took its easiest such hop. r²SCAN ran 12 of them for the host's own atom, and these are among those that it confirmed. So they aren't a fair sample of all its sites, and probably favour that atom over a guest. A guest starts from that atom's band. The potential also relaxed three bowed paths for it, and r²SCAN ran the lowest that went another way, if that was about as low. Other neighbours' hops, and the vacancy's way back round the guest, weren't tried.", "definitions": "The substitution energy is that of exchanging a host atom for the guest, with both elements as reservoirs. It and the binding count from any lower state to which the host relaxed once its atom was put back (host_settled_by_eV). A vacancy's formation energy is against its own element too. The binding is positive where the guest makes the vacancy cheaper to form. The barrier is the path's top over its start. The activation over the host's own atom is the guest's barrier, less that atom's on the same hop and less the binding. An element's reference is its crystal, relaxed in each functional: hexagonal close-packed Ti; body-centred cubic W. A rate is (kT/h) exp(−barrier/kT), with that prefactor assumed, for a guest that is already at the start. It ignores the hop back, and so is no rate of diffusion. Neighbours lie within 0.45 Å of the sum of the two covalent radii. Charges and volumes are Bader's, and are null where the program warned of unstable basins at or beside the guest, and for Be, whose charges proved erratic. Moments are Hirshfeld's, and in a host that is otherwise no magnet a small one on the cell alone may be an artefact. atoms_near lists those within 3.6 Å of the guest, by their x, y and z from it in Å. band is at the one k-point, and gives each image's distance of the guest from its start in Å, and its energy in eV. Of the other bands, an unfinished one was usually stopped as too high, so its top is no saddle, and one to no well ends under 0.05 eV below its top. band's_warnings are the program's own codes. estimated_change_at_a_relaxed_volume_eV comes from the pressures and the bulk modulus, and isn't included in any value.", "lab_check": "This sort of host hasn't been checked. In metallic glasses, changes between guests in the main method's mean activation over the host's own atom missed those in measured activation energies of diffusion by 105% of their size.", "known_errors": "Sites differ, and one guest's barriers in one host scatter by a median 60% of their mean. A missed path leaves a barrier too high. Twice as many bowed paths from another seed moved 48 barriers by a mean of 0.000 eV (0.0% of their mean size). Going from the one k-point to the mesh moved 1309 barriers of voids and vacancies by a mean of 0.05 eV (5% of their mean size), and a 3×3×3 mesh then moved 16 voids' barriers by a mean of 0.02 eV (1% of their mean size). VASP's r²SCAN, on the same structures, differed from 23 barriers by a mean of 0.005 eV (0.5% of their mean size). The test of a top's order left 13 voids' barriers unchanged, 12 of them in metallic glasses. Three more, in trial cells of nitrides, gave no comparison, as the repeat found a lower start. No larger cell was tried.", "note": "These cells have only 0.4 to 0.9 N beside each Si, against 2.2 to 3.2 in our W–Si–N glasses with more N. So fast a quench may leave too few Si–N bonds, and the effect on these values is untested.", "the_host": {"cells": "3 periodic cells with no surface, chosen from four or five for a low energy and no strong Bragg peak, though so small a cell can be partly ordered or demixed. Learned potentials quenched them from the melt (NEP89, under 1 GPa, at about 8 and 30 K/ps; PET-MAD-S 1.6 at about 200 K/ps), with springs to keep hot anions from pairing. The learned PET-MAD-S 1.6 annealed each briefly and kept whichever of 340 or more local disturbances, swaps of unlike atoms among them, lowered it, and r²SCAN relaxed it to about zero stress. Such a glass can still settle further, and a deposited film can be more porous, less pure or crystalline.", "atoms_in_a_cell": {"N": 33, "Si": 22, "W": 55}, "in_r²SCAN_without_spin": {"density_g_cm3": 13.04, "one_cell's_rough_bulk_modulus_GPa": 250, "states_at_the_Fermi_level_per_eV_and_atom": 0.35, "mean_Bader_charges_e": {"N": -1.6, "Si": 0.22, "W": 0.87}}}, "over_the_hops": {"on_W_sites": {"substitution_energy_eV": {"count": 4, "mean": {"r²SCAN": -2.07, "PBEsol": -1.88, "RPBE": -1.85}, "r²SCAN's_range": [-2.9, -1.25], "r²SCAN's_standard_error": 0.34, "methods'_agreement_beyond_0.05_eV": {"on_each_member's_sign": {"agree": 4, "disagree": 0}, "on_each_pair's_order": {"agree": 6, "disagree": 0}}}, "activation_over_the_host's_own_atom_eV": {"count": 3, "mean": {"r²SCAN": -0.69, "PBEsol": -0.68, "RPBE": -0.68}, "r²SCAN's_range": [-1.35, 0.35], "r²SCAN's_standard_error": 0.53, "methods'_agreement_beyond_0.05_eV": {"on_each_member's_sign": {"agree": 3, "disagree": 0}, "on_each_pair's_order": {"agree": 3, "disagree": 0}}}}}, "hops": [{"hop": 1, "cell": 1, "between_sites_of": "W", "substitution_energy_eV": {"r²SCAN": -2.09, "PBEsol": -1.92, "RPBE": -1.9}, "activation_over_the_host's_own_atom_eV": {"r²SCAN": -1.08, "PBEsol": -1.04, "RPBE": -1.02}, "barrier_of_the_host's_own_atom_eV": {"r²SCAN": 0.62, "PBEsol": 0.72, "RPBE": 0.6}, "vacancy's_formation_energy_with_no_guest_eV": {"r²SCAN": 0.87, "PBEsol": 1.11, "RPBE": 0.58}, "in_r²SCAN": {"with_no_vacancy": {"distance_from_the_site_Å": 0.0, "neighbours": {"N": {"count": 4, "shortest_Å": 2.07, "mean_Å": 2.19}, "Si": {"count": 3, "shortest_Å": 2.58, "mean_Å": 2.84}, "W": {"count": 6, "shortest_Å": 2.54, "mean_Å": 2.99}}, "charge_e": 1.49, "volume_Å³": 9.4, "moment_μB": 0.0}, "at_the_start": {"neighbours": {"N": {"count": 4, "shortest_Å": 2.06, "mean_Å": 2.18}, "Si": {"count": 2, "shortest_Å": 2.72, "mean_Å": 2.82}, "W": {"count": 6, "shortest_Å": 2.78, "mean_Å": 3.2}}, "charge_e": 1.65, "volume_Å³": 10.4, "moment_μB": 0.0}, "at_the_top": {"neighbours": {"N": {"count": 5, "shortest_Å": 2.12, "mean_Å": 2.31}, "Si": {"count": 2, "shortest_Å": 3.06, "mean_Å": 3.11}, "W": {"count": 7, "shortest_Å": 2.71, "mean_Å": 3.17}}, "charge_e": 1.68, "volume_Å³": 10.3, "moment_μB": 0.0, "atoms_near": "N 0.07 1.24 -1.72; N -1.71 -0.57 -1.14; N 1.06 -1.65 0.94; N -0.75 1.30 2.07; N 2.48 -0.05 -0.76; W -1.90 1.58 -1.10; W 2.09 1.95 -0.64; Si 2.57 -1.67 0.05; Si 1.11 -1.69 -2.42; W -2.99 -1.06 0.31; W 1.31 1.74 2.39; N 0.70 3.24 -0.21; W -1.26 -2.65 -1.57; W -0.77 3.09 1.12; W 1.48 -1.16 2.84; Si 0.47 0.66 -3.35"}, "moving_most_across_the_top": "the guest", "at_the_end": {"neighbours": {"N": {"count": 4, "shortest_Å": 1.96, "mean_Å": 2.23}, "W": {"count": 8, "shortest_Å": 2.68, "mean_Å": 3.17}}, "charge_e": 1.65, "volume_Å³": 10.8, "moment_μB": 0.0}, "jump_Å": 1.76, "neighbours_left_behind": 6, "other_atoms_that_moved_over_1_Å": [], "band": [[0.0, 0.0], [0.4, 0.1], [0.8, -0.1], [0.9, -0.25], [0.9, -0.4], [1.0, -0.36], [1.2, -0.29], [1.4, -0.24], [1.8, -0.18]], "band's_warnings": ["neb_end_point"], "moved_with_spin": false, "rise_in_the_cell's_pressure_from_start_to_top_GPa": -0.04, "estimated_change_at_a_relaxed_volume_eV": {"barrier": 0.0}}}, {"hop": 2, "cell": 2, "between_sites_of": "W", "substitution_energy_eV": {"r²SCAN": -1.25, "PBEsol": -1.14, "RPBE": -1.1}, "activation_over_the_host's_own_atom_eV": {"r²SCAN": -1.35, "PBEsol": -1.28, "RPBE": -1.33}, "barrier_of_the_host's_own_atom_eV": {"r²SCAN": 2.16, "PBEsol": 1.92, "RPBE": 2.09}, "vacancy's_formation_energy_with_no_guest_eV": {"r²SCAN": 1.07, "PBEsol": 1.34, "RPBE": 0.92}, "in_r²SCAN": {"with_no_vacancy": {"distance_from_the_site_Å": 0.1, "neighbours": {"N": {"count": 1, "shortest_Å": 1.94, "mean_Å": 1.94}, "Si": {"count": 4, "shortest_Å": 2.56, "mean_Å": 2.69}, "W": {"count": 9, "shortest_Å": 2.73, "mean_Å": 3.06}}, "charge_e": 1.39, "volume_Å³": 9.4, "moment_μB": 0.0}, "at_the_start": {"neighbours": {"N": {"count": 1, "shortest_Å": 1.94, "mean_Å": 1.94}, "Si": {"count": 4, "shortest_Å": 2.59, "mean_Å": 2.73}, "W": {"count": 8, "shortest_Å": 2.75, "mean_Å": 3.06}}, "charge_e": 1.42, "volume_Å³": 10.0, "moment_μB": 0.0, "atoms_near": "N 1.79 0.65 -0.38; Si -2.24 0.81 1.01; Si -0.50 -1.29 -2.28; Si -0.89 -2.53 0.27; W -0.13 0.98 2.56; W 1.18 -1.76 1.77; W -2.57 -0.85 -0.88; W 1.39 2.63 -0.02; Si -0.95 2.73 0.73; W 2.67 0.63 1.66; Si 2.65 0.45 -1.86; W 1.35 -2.71 -1.26; W -2.19 2.07 -1.35; W -2.10 -1.26 2.29; N 2.63 -1.34 -1.96"}, "at_the_top": {"neighbours": {"N": {"count": 2, "shortest_Å": 1.99, "mean_Å": 2.34}, "Si": {"count": 4, "shortest_Å": 2.64, "mean_Å": 2.74}, "W": {"count": 6, "shortest_Å": 2.7, "mean_Å": 3.09}}, "charge_e": 1.48, "volume_Å³": 10.6, "moment_μB": 0.0, "atoms_near": "N 1.88 -0.08 0.62; Si -0.45 -2.20 -1.38; Si -0.80 2.03 1.52; N -1.50 0.49 -2.18; W -2.27 1.38 -0.48; Si -2.02 0.05 1.83; W 1.63 1.99 0.95; Si 2.77 -0.43 -0.85; W -2.50 -1.53 -0.04; W -0.10 3.14 -0.79; W 0.02 0.33 3.31; Si -0.73 -3.11 1.08"}, "moving_most_across_the_top": "the guest", "at_the_end": {"neighbours": {"N": {"count": 3, "shortest_Å": 2.03, "mean_Å": 2.18}, "Si": {"count": 2, "shortest_Å": 2.67, "mean_Å": 2.7}, "W": {"count": 9, "shortest_Å": 2.88, "mean_Å": 3.12}}, "charge_e": 1.56, "volume_Å³": 9.8, "moment_μB": 0.0}, "jump_Å": 2.67, "neighbours_left_behind": 9, "other_atoms_that_moved_over_1_Å": [], "band": [[0.0, 0.0], [0.1, 0.05], [0.2, 0.22], [0.6, 0.79], [1.1, 1.17], [1.5, 1.15], [2.1, 1.08], [2.6, 0.79], [2.7, 0.44]], "moved_with_spin": false, "rise_in_the_cell's_pressure_from_start_to_top_GPa": -0.89, "estimated_change_at_a_relaxed_volume_eV": {"barrier": -0.03}}}, {"hop": 3, "cell": 2, "between_sites_of": "W", "no_binding": "Beside the vacancy the guest led to an arrangement that is lower for the host's own atom too, and that gain would count as binding.", "doubts": ["Some of these results are doubtful; see the notes after them."], "substitution_energy_eV": {"r²SCAN": -2.9, "PBEsol": -2.6, "RPBE": -2.61}, "barrier_of_the_host's_own_atom_eV": {"r²SCAN": 0.49, "PBEsol": 0.6, "RPBE": 0.44}, "in_r²SCAN": {"with_no_vacancy": {"distance_from_the_site_Å": 0.2, "neighbours": {"N": {"count": 4, "shortest_Å": 1.94, "mean_Å": 2.0}, "W": {"count": 9, "shortest_Å": 2.78, "mean_Å": 3.13}}, "charge_e": 1.8, "volume_Å³": 8.6, "moment_μB": 0.0}, "at_the_start": {"neighbours": {"N": {"count": 4, "shortest_Å": 1.94, "mean_Å": 2.04}, "Si": {"count": 1, "shortest_Å": 2.6, "mean_Å": 2.6}, "W": {"count": 8, "shortest_Å": 2.75, "mean_Å": 3.14}}, "charge_e": 1.74, "volume_Å³": 8.7, "moment_μB": 0.0, "atoms_near": "N 1.78 -0.68 0.37; N -1.07 1.57 0.39; N -0.85 -1.80 -0.15; N 0.26 0.45 -2.21; Si 2.10 0.99 1.18; W -0.95 -1.22 -2.27; W -1.41 0.87 2.31; W 1.03 -2.71 0.24; N 0.96 -2.26 -1.81; W -1.30 -2.06 1.91; W 0.27 3.06 0.81; W 1.72 1.84 -2.03; Si -3.32 -0.47 0.85; W -1.25 1.74 -2.81"}, "at_the_top": {"neighbours": {"N": {"count": 2, "shortest_Å": 1.93, "mean_Å": 2.02}, "Si": {"count": 2, "shortest_Å": 2.78, "mean_Å": 2.8}, "W": {"count": 8, "shortest_Å": 2.74, "mean_Å": 3.12}}, "charge_e": 1.52, "volume_Å³": 10.7, "moment_μB": 0.0, "atoms_near": "N 0.15 -0.61 -1.83; N 1.92 -0.89 -0.10; W -1.27 -0.37 2.40; W 1.65 -1.01 1.96; Si -0.44 2.61 0.85; Si 1.13 1.47 2.12; W 2.14 -0.26 -2.01; W -0.75 -2.26 -1.77; W -2.82 1.46 0.40; W -2.92 -1.60 -0.10; W 1.66 -2.99 -0.09"}, "moving_most_across_the_top": "the guest", "at_the_end": {"neighbours": {"N": {"count": 2, "shortest_Å": 1.93, "mean_Å": 2.0}, "Si": {"count": 2, "shortest_Å": 2.85, "mean_Å": 2.9}, "W": {"count": 8, "shortest_Å": 2.77, "mean_Å": 3.05}}, "charge_e": 1.52, "volume_Å³": 10.5, "moment_μB": 0.0}, "jump_Å": 2.62, "neighbours_left_behind": 8, "other_atoms_that_moved_over_1_Å": ["Si 2.2"], "band": [[0.0, 0.0], [0.2, 0.2], [0.5, 0.33], [1.2, 0.76], [1.6, 0.75], [2.1, 0.98], [2.5, 1.03], [2.6, 1.19], [2.7, 1.15], [2.6, 1.19], [2.6, 1.17]], "moved_with_spin": false, "rise_in_the_cell's_pressure_from_start_to_top_GPa": 1.43, "estimated_change_at_a_relaxed_volume_eV": {"barrier": 0.04}}, "notes_on_the_results": {"doubts": ["The end lies under 0.05 eV below the top, on the band or in the single points, so the guest may fall straight back.", "At the start, a host atom lies over 1 Å from its place in the hop of the host's own atom."]}}, {"hop": 4, "cell": 3, "between_sites_of": "W", "substitution_energy_eV": {"r²SCAN": -2.03, "PBEsol": -1.85, "RPBE": -1.8}, "activation_over_the_host's_own_atom_eV": {"r²SCAN": 0.35, "PBEsol": 0.28, "RPBE": 0.33}, "barrier_of_the_host's_own_atom_eV": {"r²SCAN": 1.58, "PBEsol": 1.82, "RPBE": 1.44}, "vacancy's_formation_energy_with_no_guest_eV": {"PBEsol": 1.72, "RPBE": 1.43}, "in_r²SCAN": {"with_no_vacancy": {"distance_from_the_site_Å": 0.3, "neighbours": {"N": {"count": 2, "shortest_Å": 1.96, "mean_Å": 2.07}, "Si": {"count": 3, "shortest_Å": 2.59, "mean_Å": 2.68}, "W": {"count": 9, "shortest_Å": 2.8, "mean_Å": 3.08}}, "charge_e": 1.49, "volume_Å³": 9.3, "moment_μB": 0.0}, "at_the_start": {"neighbours": {"N": {"count": 2, "shortest_Å": 1.98, "mean_Å": 2.07}, "Si": {"count": 3, "shortest_Å": 2.58, "mean_Å": 2.67}, "W": {"count": 7, "shortest_Å": 2.78, "mean_Å": 3.0}}, "charge_e": 1.46, "volume_Å³": 9.5, "moment_μB": 0.0}, "at_the_top": {"neighbours": {"Si": {"count": 2, "shortest_Å": 2.47, "mean_Å": 2.56}, "W": {"count": 6, "shortest_Å": 2.63, "mean_Å": 2.88}}, "charge_e": 1.23, "volume_Å³": 11.7, "moment_μB": 0.0, "atoms_near": "Si -2.14 -0.95 0.80; W 2.04 -1.64 -0.26; W 2.16 1.46 0.41; Si 0.61 1.10 -2.34; W -0.13 2.76 -0.08; W -2.69 1.26 -0.26; N 0.49 -1.07 2.78; W -0.04 -2.66 1.48; W 2.29 -0.60 2.14; N 0.82 -3.27 -0.56; N -1.64 2.71 -1.42"}, "moving_most_across_the_top": "the guest", "at_the_end": {"neighbours": {"N": {"count": 1, "shortest_Å": 2.05, "mean_Å": 2.05}, "Si": {"count": 2, "shortest_Å": 2.43, "mean_Å": 2.63}, "W": {"count": 9, "shortest_Å": 2.74, "mean_Å": 2.97}}, "charge_e": 1.37, "volume_Å³": 9.9, "moment_μB": 0.0}, "jump_Å": 3.16, "neighbours_left_behind": 8, "other_atoms_that_moved_over_1_Å": [], "band": [[0.0, 0.0], [0.1, 0.14], [0.4, 0.44], [0.8, 0.77], [1.3, 1.38], [1.8, 1.67], [2.2, 1.77], [2.5, 1.44], [2.9, 0.69], [3.1, 0.28], [3.2, 0.15]], "moved_with_spin": false, "rise_in_the_cell's_pressure_from_start_to_top_GPa": 1.09, "estimated_change_at_a_relaxed_volume_eV": {"barrier": 0.0}}}], "run_times": ["r²SCAN relaxations and elastic bands in our DFT code, for a hop into a vacancy, 4 runs (109 atoms): 31 to 70 s each on one H200.", "searches for lower electronic states, and single points in r²SCAN, PBEsol and RPBE, in our DFT code, 4 runs (109 atoms): 2,200 to 2,543 s each on 16 vCPUs (AMD EPYC).", "a search for paths on the learned potential PET-MAD-S 1.6, 4 runs (109 atoms): 560 to 793 s each on 4 vCPUs (AMD EPYC).", "r²SCAN relaxations and elastic bands in our DFT code, for a hop into a vacancy, 4 runs (109 atoms): 30 to 81 s each on one H100.", "searches for lower electronic states, and single points in r²SCAN, PBEsol and RPBE, in our DFT code, 8 runs (109 to 110 atoms): 31 to 106 s each on one H100.", "r²SCAN relaxations in our DFT code, of a guest on the host's site, 4 runs (110 atoms): 136 to 818 s each on 8 vCPUs (AMD EPYC, Intel Xeon).", "r²SCAN relaxation of an element's crystal in our DFT code, 2 runs (1 to 2 atoms): 9 to 12 s each on 8 vCPUs (AMD EPYC).", "PBEsol relaxation of an element's crystal in our DFT code, 2 runs (1 to 2 atoms): 7 to 8 s each on 8 vCPUs (AMD EPYC).", "RPBE relaxation of an element's crystal in our DFT code, 2 runs (1 to 2 atoms): 8 s each on 8 vCPUs (AMD EPYC).", "searches for lower electronic states, and single points in r²SCAN, PBEsol and RPBE, in our DFT code, 3 runs (110 atoms): 29 to 40 s each on one H200."]}